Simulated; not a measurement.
{"formula": "CaZr4(PO4)6", "space_group": "R-3", "property": "Seebeck coefficient against doping and temperature", "of": {"carriers": "electrons"}, "method": {"name": "Boltzmann equation at a constant relaxation time, on HSE06's bands with spin–orbit coupling, as our own script fitted them to its levels and r²SCAN's", "program": "The DFT code and BoltzTraP2 26.3.1", "known_error": "In our only tests with gaps over 1 eV in r²SCAN, on three oxides and TiCoSb, whose gaps reach 2.2 eV, it fell short of all 14 measured coefficients, typically by a third."}, "notes": ["BoltzTraP2 interpolated the bands from 37 k-points that symmetry leaves distinct, and misses further points near the edges by about 3 meV.", "Each mass is that of one parabolic band with as many electrons and the same conductivity or Seebeck coefficient.", "The values without an axis are for grains of all orientations side by side.", "While one sign of carrier conducts, the coefficient depends on how the relaxation time changes with energy, and not on its length. The second set of values has scattering in proportion to the density of states, which in doped crystals missed measurements by more, nearly always falling short, and sometimes had the wrong sign.", "The highest power factor is sought among the dopings of 10¹⁷ to 10²¹ per cm³ that give the coefficient the carriers' own sign, and leave the Fermi level within 0.5 eV of the gap.", "Doping only moves the Fermi level in the static crystal's bands, which is crude at 10²¹ per cm³. Phonon drag and polarons are left out, and whether the crystal can be so doped or so heated isn't calculated.", "The remaining notes are on the crystal's structure and ground state.", "The gap in r²SCAN is typically 20 to 30% too narrow, by our tests."], "caution": "Some of these results are doubtful; see the notes after them.", "structure": {"cell": {"a": 8.857, "c": 22.641}, "sites": [["Ca", "3a", 0, 0, 0], ["Zr", "6c", 0, 0, 0.1485], ["Zr", "6c", 0, 0, 0.3613], ["P", "18f", 0.0109, 0.293, 0.7469], ["O", "18f", 0.0086, 0.1964, 0.8036], ["O", "18f", 0.0131, 0.8302, 0.917], ["O", "18f", 0.0406, 0.2132, 0.4096], ["O", "18f", 0.042, 0.2088, 0.6932]], "relaxed_in": "r²SCAN", "starting_structure": "a calculated one from the Materials Project"}, "values": {"net_doping_per_cm3": [1e+18, 1e+19, 1e+20, 1e+21], "seebeck_coefficient_microvolt_per_K": {"300 K": [-743, -544, -345, -133], "600 K": [-764, -566, -366, -160], "900 K": [-787, -588, -390, -188]}, "seebeck_coefficient_with_scattering_by_density_of_states_microvolt_per_K": {"300 K": [-777, -578, -380, -178], "600 K": [-790, -591, -392, -183], "900 K": [-796, -597, -398, -192]}, "seebeck_coefficient_by_axis_microvolt_per_K": {"a": {"300 K": [-720, -522, -322, -108], "600 K": [-757, -559, -360, -159], "900 K": [-796, -598, -400, -204]}, "c": {"300 K": [-756, -558, -358, -146], "600 K": [-768, -569, -370, -161], "900 K": [-782, -584, -385, -180]}}, "conductivity_over_relaxation_time_1e18_per_ohm_m_s": {"300 K": [0.0023, 0.023, 0.23, 2.1], "600 K": [0.0017, 0.017, 0.17, 1.5], "900 K": [0.0013, 0.013, 0.13, 1.2]}, "conductivity_over_relaxation_time_by_axis_1e18_per_ohm_m_s": {"a": {"300 K": [0.0013, 0.013, 0.12, 1.0], "600 K": [0.00082, 0.0081, 0.08, 0.69], "900 K": [0.00064, 0.0064, 0.064, 0.58]}, "c": {"300 K": [0.0043, 0.043, 0.43, 4.2], "600 K": [0.0034, 0.034, 0.34, 3.1], "900 K": [0.0027, 0.027, 0.27, 2.4]}}, "fermi_level_above_the_conduction_band_bottom_eV": {"300 K": [-0.18, -0.12, -0.06, 0.01], "600 K": [-0.39, -0.27, -0.15, -0.02], "900 K": [-0.61, -0.43, -0.25, -0.06]}, "conductivity_mass_in_electron_masses": {"300 K": [12, 12, 13, 14], "600 K": [17, 17, 17, 19], "900 K": [21, 21, 21, 24]}, "seebeck_mass_in_electron_masses": {"300 K": [6.9, 6.9, 6.8, 5.2], "600 K": [4.1, 4.1, 4.0, 3.4], "900 K": [3.2, 3.2, 3.2, 2.9]}, "highest_power_factor_over_relaxation_time_1e10_W_per_m_K2_s": {"300 K": 4.4, "600 K": 4.1, "900 K": 4.2}, "doping_at_that_power_factor_per_cm3": {"300 K": 5e+20, "600 K": 7e+20, "900 K": 9e+20}, "seebeck_coefficient_at_that_power_factor_microvolt_per_K": {"300 K": -193, "600 K": -200, "900 K": -198}, "gap_of_these_bands_eV": 6.2}, "ground_state": {"method": "r²SCAN", "program": "dft", "energy_above_hull_meV_per_atom": 0, "magnetic_order": "none"}, "notes_on_the_results": {"notes": ["The electrons are so heavy that they may hop rather than move in bands, which the calculation assumes.", "The bands are r²SCAN's, corrected by a fit to HSE06's own levels at 26 k-points. Near the edges the fit misses a point that is left out of it by about 2 meV, on average.", "The bands have a gap of 6.20 eV, against a gap of 4.98 eV in r²SCAN with spin–orbit coupling.", "Within 0.3 eV of their bottom, the conduction bands have minima at the zone-boundary point k = (0, 0, 1.5) (one valley) and at Γ (one valley, 0.27 eV higher). Here k is in the reciprocal axes of the conventional cell. Valleys with a barrier of under 15 meV between them count as one."]}, "run_times": {"this_property": ["r²SCAN+SOC single point with band energies, 4 runs (35 atoms, 25 k-points): from 17 s (bands at 4 k-points) to 66 s (bands at 34 k-points) on 16 vCPUs (AMD EPYC), summing to 2.4 min.", "Gaussian-process model of a hybrid's correction to the bands, 3 runs: 1 s each on 4 vCPUs (AMD EPYC), summing to 3 s.", "HSE06+SOC single point with band energies, 4 runs (35 atoms, 2×2×2 k-mesh, light settings): from 89 s (bands at 4 k-points) to 2.1 min (bands at 6 k-points) on 32 vCPUs (AMD EPYC), summing to 7.5 min.", "BoltzTraP2, band interpolation and Boltzmann transport (35 atoms, 28 bands, 37 irreducible k-points): 6 s on 4 vCPUs (AMD EPYC).", "BoltzTraP2, band interpolation and search for valleys (35 atoms, 28 bands, 37 irreducible k-points): 2 s on 4 vCPUs (AMD EPYC).", "Together these used 4.7 vCPU-hours."]}}